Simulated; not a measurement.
{"formula": "C13H9MnNO5", "space_group": "Imma", "property": "band gap", "method": {"name": "HSE06, without phonons or spin–orbit coupling", "program": "dft", "known_error": "In our tests on eight chalcogenides of divalent manganese, HSE06 missed the measured gap by 0.3 eV on average, and was about 1 eV too narrow in the one oxide."}, "notes": ["Excitations within a partly filled d shell can absorb light far below this gap.", "Coordinates of k are in the reciprocal axes of the conventional cell.", "The remaining notes are on the crystal's structure and ground state.", "r²SCAN+rVV10 can choose the wrong magnetic order, or give one to a crystal that really has none."], "values": {"band_gap_eV": 2.93, "gap_type": "indirect, but nearly direct", "valence_top_at": "zone-boundary point k = (0.5, 0, 0.5)", "conduction_bottom_at": "zone-boundary point k = (0, 1, 0)", "least_direct_gap_eV": 2.95, "least_direct_gap_at": "zone-boundary point k = (0, 1, 0)"}, "structure": {"cell": {"a": 7.184, "b": 19.56, "c": 9.202}, "sites": [["N", "4e", 0, 0.25, 0.5176], ["H", "4e", 0, 0.25, 0.9331], ["H", "8h", 0, 0.1455, 0.5191], ["H", "8h", 0, 0.14, 0.7937], ["H", "16j", 0.2033, 0.0605, 0.455], ["Mn", "4c", 0.25, 0.25, 0.25], ["C", "4e", 0, 0.25, 0.8157], ["C", "8h", 0, 0.0678, 0.0483], ["C", "8h", 0, 0.1413, 0.0957], ["C", "8h", 0, 0.1897, 0.5889], ["C", "8h", 0, 0.1889, 0.7385], ["C", "16j", 0.1677, 0.0335, 0.0242], ["O", "4e", 0, 0.25, 0.3736], ["O", "16j", 0.156, 0.1699, 0.1118]], "relaxed_in": "r²SCAN+rVV10", "starting_structure": "a measured one from the Crystallography Open Database"}, "ground_state": {"method": "r²SCAN+rVV10", "program": "dft", "energy_above_hull_meV_per_atom": 252, "band_gap_eV": 1.47, "magnetic_order": "antiferromagnetic"}, "run_times": {"this_property": ["HSE06 single point with band energies (58 atoms, 16 k-points, bands at 4 k-points, spin-polarised): 82 s on 32 vCPUs (AMD EPYC)."]}}